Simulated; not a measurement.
{"material": "amorphous SiO₂/largely crystalline HfO₂ with an oxide layer of 75% Ge and 25% Nb", "family": "dipole layers between amorphous silica and largely crystalline hafnia", "design": {"dopant": "Nb", "codopant": "Ge", "share": 75}, "added_cations_1e14_per_cm2": {"Ge": 5.44, "Nb": 1.81}, "method": "Learned potentials made this structure. NEP89 quenched the two films, and PET-MAD relaxed them, and then, with every mass set to 25 u, melted the middle of the stack at 5000 K, held it at 3200 K for 4.5 ps, cooled it to 1400 K in 9 ps and then to 100 K, and relaxed it. r²SCAN at 500 eV (PAW, Γ point, dipole correction) then relaxed it for up to 12 steps, towards 0.12 eV/Å. Atoms tagged 0 stayed where the potentials put them, and those tagged 2 moved as one body. The undoped stacks' and crystalline oxides' values were calculated beforehand in the DFT code, with the same PAW files. A threshold shift is the vacuum step of a blank, which is the same stack with a layer of HfO₂, less this stack's.", "check_against_measurements": "This method missed its check: for six elements, differences between mean shifts were 0.32 V off, where 0.25 was allowed and predicting no change gives 0.44. That supports a large change's direction, and not its size. The other quantities are unchecked. No measured shift was compared for Ge. No measured shift was compared for Nb.", "limits": "There is no silicon channel, gate metal or fixed charge, and the layer was put at the interface by hand. The potentials have no explicit long-range electrostatics. PET-MAD's energies favour large dipoles more than r²SCAN's do, so it probably exaggerates differences between layers. The slab's free faces can set its gap. The melt's height is fixed by an assumed volume for each oxide, which the added thickness mostly repeats.", "note": "This is one small glass. Its step scatters from glass to glass by 0.6 to 1.2 V, depending on the layer, so only the mean of many is a prediction. A state's shares are as the DFT code divides it among the atoms, and another division would give other shares.", "zero_of_the_shifts": "The blank only adds HfO₂ to HfO₂, which should shift nothing, yet its vacuum step lies 0.26 ± 0.05 V from that of the stack with no layer, for an unknown cause. So the zero of these shifts is unsure by about that much, and those from the blank were mostly more negative than the measured ones. This layer's mean shift is negative from the blank and positive from the stack with no layer, so the calculation doesn't show which way it moves a threshold.", "threshold_shift_of_all_cells_V": {"mean": -0.084, "standard_error": 0.078, "cells": 128, "mean_from_the_stack_with_no_layer": 0.18}, "r2SCAN": {"vacuum_step_hafnia_less_silica_eV": -1.126, "slab_gap_eV": 3.593, "highest_filled_state_shares": {"Si": 0.0, "O": 0.95, "Hf": 0.05, "Ge": 0.0, "Nb": 0.0}, "lowest_empty_state_shares": {"Si": 0.0, "O": 0.33, "Hf": 0.05, "Ge": 0.05, "Nb": 0.57}, "threshold_shift_V": -0.849, "largest_force_left_eV_per_angstrom": 0.107, "dopants": {"Ge": {"effective_coordination_number": 4.34, "oxygen_bond_angstrom": 1.78, "share_of_its_oxygens_on_Si": 0.17, "share_of_its_oxygens_on_Hf": 0.57}, "Nb": {"effective_coordination_number": 4.44, "oxygen_bond_angstrom": 1.897, "share_of_its_oxygens_on_Si": 0.0, "share_of_its_oxygens_on_Hf": 0.56}}, "Si_O_Si_bridges": 44, "oxygens_on_one_Si": 8, "O_O_bonds": 0}, "structure_from_the_learned_potentials": {"cell_angstrom": [10.5, 10.5, 29.0], "elements": "Si Si O O O Si O Si Si O O Si O O Si O O O O O O Si O O Si Si Si Si O O O Si O O O O Si O Si O O O O O Si O O O Si O O Si O Si O O Si O O O Si O Si O O O O O Si O Si O O O O Hf O Hf O Hf O O Hf O Hf Hf O O Hf O O O Hf O Hf O Hf O O O Hf O Hf O Hf Hf O Hf O O O O O O O O O O O O Hf O O O O Hf Hf O O Hf O O O Hf Hf Hf O Hf O O Hf O O O Ge O Ge O O O O O O Ge Ge O O O Nb O O Ge O Ge O Nb O O O", "tags": "0110110001000111101101101011110110011101111111001001001110100000110001002121111122221222211212122111112211122121112121212212121212222122211122111111111111111111111111111", "positions_angstrom": [[5.265, 9.789, 6.09], [7.576, 5.75, 9.187], [1.231, 6.448, 13.342], [4.364, 3.748, 6.495], [8.626, 5.139, 10.26], [1.795, 5.828, 11.958], [2.082, 4.79, 7.146], [4.171, 7.804, 8.104], [0.012, 1.104, 6.817], [3.09, 9.746, 11.796], [4.382, 6.175, 7.823], [0.307, 8.926, 5.826], [2.952, 1.602, 7.3], [6.614, 1.832, 13.223], [9.12, 8.947, 11.115], [8.11, 2.647, 15.191], [5.312, 3.985, 12.617], [5.263, 8.869, 7.468], [9.9, 2.787, 10.686], [9.466, 0.034, 11.008], [6.665, 4.502, 8.616], [3.587, 8.331, 11.144], [1.782, 2.929, 9.045], [0.81, 10.486, 5.929], [10.144, 1.412, 11.549], [8.231, 9.89, 6.062], [0.167, 7.645, 13.674], [6.502, 7.537, 11.577], [2.802, 4.592, 12.238], [1.225, 1.135, 11.67], [0.596, 0.721, 8.315], [5.998, 7.143, 14.461], [0.097, 4.015, 14.249], [3.448, 6.298, 5.454], [4.139, 8.991, 5.164], [7.55, 8.766, 11.481], [2.744, 0.765, 11.33], [6.706, 2.85, 10.722], [2.056, 1.378, 8.633], [2.549, 7.102, 11.3], [9.371, 8.256, 9.66], [9.568, 1.658, 13.031], [6.634, 6.685, 10.18], [4.41, 7.318, 14.697], [10.031, 4.349, 10.206], [3.628, 2.047, 11.821], [1.498, 8.148, 5.034], [10.365, 4.466, 8.622], [6.702, 3.18, 12.318], [6.758, 9.815, 5.404], [2.825, 8.132, 7.245], [5.795, 3.458, 9.506], [8.307, 6.558, 7.915], [2.994, 7.885, 5.637], [3.917, 8.323, 9.575], [2.91, 0.608, 9.723], [3.992, 3.65, 11.717], [8.932, 0.849, 6.454], [9.938, 8.155, 12.298], [9.318, 9.075, 5.136], [3.603, 5.219, 6.715], [0.397, 2.699, 6.707], [4.455, 2.186, 7.102], [5.073, 0.924, 6.265], [4.44, 4.054, 10.201], [0.605, 5.207, 11.06], [5.297, 2.321, 8.501], [10.45, 8.149, 7.244], [1.056, 3.74, 7.815], [5.016, 8.096, 11.82], [9.045, 8.014, 8.073], [8.076, 9.159, 7.495], [2.044, 5.577, 23.906], [3.797, 4.795, 18.034], [9.039, 5.576, 23.902], [0.612, 5.084, 15.921], [8.972, 4.91, 16.264], [3.856, 5.872, 19.819], [9.044, 8.445, 16.756], [8.874, 8.255, 18.816], [9.033, 2.767, 23.962], [2.038, 0.326, 23.912], [0.29, 1.618, 23.54], [0.294, 0.364, 21.956], [7.341, 0.325, 19.772], [9.046, 9.456, 22.442], [9.044, 0.328, 23.914], [0.29, 3.091, 22.154], [3.792, 6.866, 23.538], [6.825, 9.101, 18.205], [9.195, 4.364, 20.159], [5.541, 8.016, 23.965], [7.346, 5.587, 19.769], [5.537, 0.326, 23.898], [3.692, 6.168, 16.179], [7.299, 0.359, 21.956], [2.042, 4.204, 22.435], [5.463, 4.413, 20.203], [2.09, 4.612, 20.247], [7.051, 4.157, 18.316], [5.174, 3.17, 18.405], [5.501, 9.656, 20.335], [9.037, 4.202, 22.436], [7.277, 5.613, 21.956], [0.462, 6.079, 19.865], [3.855, 0.52, 19.885], [6.157, 2.99, 16.471], [5.534, 4.206, 22.439], [2.044, 2.768, 23.963], [8.411, 0.296, 17.898], [2.042, 8.018, 23.964], [1.193, 3.233, 16.582], [2.296, 7.113, 19.901], [3.47, 2.423, 19.533], [7.296, 8.337, 22.153], [8.807, 9.526, 20.306], [5.537, 5.574, 23.917], [8.995, 6.799, 20.202], [3.779, 0.357, 21.951], [2.212, 9.827, 20.062], [5.542, 9.448, 22.435], [5.534, 2.766, 23.963], [1.399, 9.807, 16.979], [3.792, 8.333, 22.145], [7.755, 6.643, 18.056], [3.786, 1.617, 23.532], [1.965, 3.4, 18.493], [3.788, 3.081, 22.137], [6.334, 5.915, 15.524], [7.291, 6.866, 23.54], [0.294, 8.337, 22.143], [0.296, 5.614, 21.951], [7.284, 3.086, 22.144], [2.17, 8.654, 18.411], [0.294, 6.87, 23.534], [2.043, 9.454, 22.437], [3.796, 5.61, 21.954], [8.146, 6.752, 16.061], [9.55, 0.137, 15.352], [5.74, 1.422, 19.116], [7.287, 1.62, 23.534], [9.046, 8.016, 23.966], [1.714, 1.116, 14.841], [5.659, 7.0, 19.816], [9.53, 2.786, 19.343], [8.029, 3.994, 12.797], [7.929, 3.548, 16.804], [0.298, 7.83, 18.7], [6.478, 0.388, 15.623], [6.658, 6.761, 13.01], [4.034, 7.363, 17.944], [8.447, 1.834, 20.227], [0.67, 2.266, 19.376], [0.792, 10.231, 15.418], [6.164, 1.954, 14.931], [2.834, 4.553, 15.225], [4.409, 2.156, 14.658], [0.948, 8.925, 14.278], [2.771, 2.586, 15.447], [3.512, 2.371, 17.123], [9.169, 2.69, 17.647], [9.18, 3.145, 13.841], [0.628, 5.068, 18.132], [5.295, 8.496, 18.795], [4.051, 9.744, 18.285], [8.043, 10.054, 16.286], [9.786, 6.838, 14.793], [1.866, 6.706, 16.368], [7.03, 8.279, 15.117]]}, "structure_after_r2SCAN": {"cell_angstrom": [10.5, 10.5, 29.0], "elements": "Si Si O O O Si O Si Si O O Si O O Si O O O O O O Si O O Si Si Si Si O O O Si O O O O Si O Si O O O O O Si O O O Si O O Si O Si O O Si O O O Si O Si O O O O O Si O Si O O O O Hf O Hf O Hf O O Hf O Hf Hf O O Hf O O O Hf O Hf O Hf O O O Hf O Hf O Hf Hf O Hf O O O O O O O O O O O O Hf O O O O Hf Hf O O Hf O O O Hf Hf Hf O Hf O O Hf O O O Ge O Ge O O O O O O Ge Ge O O O Nb O O Ge O Ge O Nb O O O", "tags": "0110110001000111101101101011110110011101111111001001001110100000110001002121111122221222211212122111112211122121112121212212121212222122211122111111111111111111111111111", "positions_angstrom": [[5.265, 9.789, 6.09], [7.588, 5.742, 9.187], [1.234, 6.291, 13.344], [4.364, 3.748, 6.495], [8.629, 5.113, 10.263], [1.82, 5.732, 11.952], [2.082, 4.79, 7.146], [4.171, 7.804, 8.104], [0.012, 1.104, 6.817], [3.049, 9.686, 11.777], [4.382, 6.175, 7.823], [0.307, 8.926, 5.826], [2.952, 1.602, 7.3], [6.637, 1.696, 13.161], [9.156, 8.867, 11.134], [8.106, 2.458, 15.157], [5.322, 3.872, 12.646], [5.263, 8.869, 7.468], [9.884, 2.736, 10.669], [9.517, -0.053, 10.991], [6.665, 4.502, 8.616], [3.592, 8.276, 11.154], [1.788, 2.928, 9.044], [0.81, 10.486, 5.929], [10.156, 1.348, 11.515], [8.231, 9.89, 6.062], [0.153, 7.468, 13.669], [6.509, 7.494, 11.588], [2.813, 4.491, 12.232], [1.244, 1.13, 11.639], [0.596, 0.721, 8.315], [5.948, 6.973, 14.451], [0.093, 3.858, 14.242], [3.448, 6.298, 5.454], [4.139, 8.991, 5.164], [7.599, 8.686, 11.554], [2.75, 0.71, 11.306], [6.726, 2.818, 10.708], [2.056, 1.378, 8.633], [2.595, 7.016, 11.332], [9.368, 8.207, 9.661], [9.569, 1.541, 12.998], [6.643, 6.674, 10.175], [4.365, 7.138, 14.706], [10.028, 4.306, 10.202], [3.664, 1.967, 11.8], [1.498, 8.148, 5.034], [10.365, 4.466, 8.622], [6.71, 3.08, 12.316], [6.758, 9.815, 5.404], [2.825, 8.132, 7.245], [5.815, 3.446, 9.507], [8.307, 6.558, 7.915], [2.994, 7.885, 5.637], [3.895, 8.284, 9.58], [2.912, 0.581, 9.7], [4.014, 3.569, 11.722], [8.932, 0.849, 6.454], [9.991, 8.043, 12.278], [9.318, 9.075, 5.136], [3.603, 5.219, 6.715], [0.397, 2.699, 6.707], [4.455, 2.186, 7.102], [5.073, 0.924, 6.265], [4.469, 4.031, 10.224], [0.628, 5.141, 11.041], [5.297, 2.321, 8.501], [10.45, 8.149, 7.244], [1.056, 3.74, 7.815], [5.043, 8.117, 11.804], [9.045, 8.014, 8.073], [8.076, 9.159, 7.495], [2.008, 5.27, 23.894], [3.783, 4.51, 18.029], [9.004, 5.27, 23.891], [0.601, 4.824, 15.963], [8.954, 4.68, 16.262], [3.837, 5.576, 19.818], [9.024, 8.174, 16.739], [8.859, 7.976, 18.799], [8.997, 2.46, 23.95], [2.003, 0.019, 23.9], [0.255, 1.311, 23.528], [0.259, 0.058, 21.945], [7.32, 0.034, 19.771], [9.011, 9.149, 22.431], [9.009, 0.021, 23.902], [0.254, 2.784, 22.142], [3.756, 6.559, 23.526], [6.801, 8.814, 18.192], [9.169, 4.07, 20.142], [5.506, 7.709, 23.954], [7.316, 5.317, 19.754], [5.502, 0.019, 23.887], [3.717, 5.888, 16.158], [7.264, 0.052, 21.944], [2.007, 3.897, 22.423], [5.434, 4.116, 20.193], [2.061, 4.317, 20.234], [7.034, 3.888, 18.311], [5.164, 2.876, 18.394], [5.465, 9.347, 20.322], [9.001, 3.895, 22.425], [7.242, 5.306, 21.944], [0.428, 5.793, 19.866], [3.824, 0.227, 19.877], [6.156, 2.734, 16.458], [5.499, 3.899, 22.427], [2.008, 2.462, 23.951], [8.416, -0.011, 17.919], [2.006, 7.712, 23.952], [1.243, 3.009, 16.546], [2.274, 6.812, 19.883], [3.435, 2.125, 19.511], [7.26, 8.03, 22.142], [8.759, 9.217, 20.309], [5.501, 5.267, 23.905], [8.961, 6.517, 20.19], [3.744, 0.05, 21.939], [2.194, 9.521, 20.052], [5.507, 9.141, 22.423], [5.499, 2.46, 23.951], [1.374, 9.55, 17.007], [3.757, 8.026, 22.134], [7.737, 6.365, 18.03], [3.751, 1.31, 23.52], [1.95, 3.118, 18.485], [3.753, 2.774, 22.126], [6.276, 5.707, 15.485], [7.255, 6.559, 23.528], [0.259, 8.03, 22.132], [0.26, 5.307, 21.939], [7.249, 2.78, 22.132], [2.152, 8.354, 18.404], [0.259, 6.563, 23.522], [2.008, 9.148, 22.425], [3.76, 5.303, 21.942], [8.112, 6.512, 16.029], [9.559, -0.093, 15.362], [5.713, 1.138, 19.132], [7.252, 1.313, 23.522], [9.011, 7.709, 23.954], [1.729, 0.875, 14.862], [5.638, 6.711, 19.812], [9.499, 2.496, 19.315], [8.026, 3.897, 12.821], [7.913, 3.304, 16.8], [0.278, 7.541, 18.698], [6.523, 0.166, 15.567], [6.588, 6.636, 12.98], [4.029, 7.078, 17.941], [8.428, 1.541, 20.213], [0.641, 1.981, 19.34], [0.797, 10.007, 15.447], [6.214, 1.732, 14.884], [2.95, 4.273, 15.198], [4.452, 1.871, 14.621], [0.966, 8.703, 14.319], [2.839, 2.325, 15.43], [3.54, 2.075, 17.11], [9.147, 2.412, 17.612], [9.172, 3.006, 13.828], [0.589, 4.783, 18.137], [5.274, 8.216, 18.786], [4.025, 9.467, 18.27], [8.049, 9.797, 16.277], [9.711, 6.657, 14.725], [1.878, 6.406, 16.374], [6.995, 8.075, 15.129]]}, "run_times": ["melt and quench of 2 cells with the learned potential PET-MAD, 64 runs (169 atoms): 3,325 to 6,371 s each on 4 vCPUs (AMD EPYC, Intel Xeon).", "r²SCAN relaxation, 128 runs (169 atoms): 109 to 1,990 s each on 16 vCPUs (AMD EPYC, Intel Xeon).", "HSE06 single point, 4 runs (169 atoms): 419 to 728 s each on 16 vCPUs (AMD EPYC, Intel Xeon)."]}